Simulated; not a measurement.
{"formula": "SrRh12Si6", "space_group": "R-3m", "property": "plasma frequency and Fermi velocity", "method": {"name": "r²SCAN", "program": "The DFT code and BoltzTraP2 26.3.1", "known_error": "In our tests on 28 metals, its plasma frequencies missed the measured ones by 13% in the median and were mostly too high, most of all in the magnets Fe and FeSn, at 1.7 and 2.6 times the measured."}, "notes": ["BoltzTraP2 interpolated the bands from 595 irreducible k-points. The sums over the Fermi surface are at 300 K, without spin–orbit coupling. The plasma frequency is Drude's, unscreened. All electrons are taken to have one mean free path λ, which isn't calculated. Correlations that make electrons heavier are left out."], "values": {"plasma_frequency_eV": 3.1, "rms_fermi_velocity_1e5_m_per_s": 3.38, "resistivity_times_mean_free_path_1e-16_ohm_m2": 18.6, "lowest_plasma_frequency_eV": 3.09, "highest_plasma_frequency_eV": 3.13, "resistivity_times_mean_free_path_along_best_axis_1e-16_ohm_m2": 18.4, "resistivity_times_mean_free_path_along_worst_axis_1e-16_ohm_m2": 18.6}, "structure": {"cell": {"a": 11.003, "c": 8.265}, "sites": [["Sr", "3a", 0, 0, 0], ["Rh", "18g", 0.3678, 0, 0.5], ["Rh", "18h", 0.0864, 0.9136, 0.3606], ["Si", "18h", 0.1455, 0.8545, 0.6123]], "relaxed_in": "r²SCAN", "starting_structure": "a calculated one from the Alexandria database"}, "ground_state": {"method": "r²SCAN", "program": "dft", "energy_above_hull_meV_per_atom": 15, "magnetic_order": "none"}, "notes_on_the_results": {"notes": ["The plasma frequency is 3.09 eV in the ab plane and 3.13 along c, with a root mean square of 3.10. On their own k-mesh, these sums have 0.49 states per eV and atom at the Fermi level.", "The resistivity times λ is 18.6 × 10⁻¹⁶ Ω m² in the ab plane and 18.4 along c, with a harmonic mean of 18.6."]}, "run_times": {"this_property": ["r²SCAN single point with band energies, 7 runs (19 atoms, 180 k-points): from 13 s (bands at 44 k-points) to 55 s (bands at 595 k-points) on 16 vCPUs (AMD EPYC), summing to 4.0 min.", "BoltzTraP2, band interpolation and Boltzmann transport, 4 runs (19 atoms): from 4 s (11 bands, 44 irreducible k-points) to 5 s (12 bands, 595 irreducible k-points) on 4 vCPUs (Intel Xeon), summing to 17 s.", "Together these used 65 vCPU-minutes."]}}